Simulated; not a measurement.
{"formula": "Hf2AuZn6", "space_group": "P-3m1", "property": "orbital make-up of the electronic states", "method": {"name": "r²SCAN, with Löwdin's projections of the states", "program": "our DFT code", "known_error": "In our tests on 61 crystals, our DFT code and VASP agreed within 0.05 eV on a centre and 1 point on a share nine times in ten, but another choice of orbitals often changes a share by 10 to 60% of itself, and typically moves a centre by 0.1 eV, or by 0.3 for an early metal's d and 0.7 for a metal's p."}, "notes": ["Our DFT code projects the states on free atoms' orbitals, made orthogonal by Löwdin's method, and our own script averages over energy, so counts and shares are approximate.", "A shell's centre is the mean energy of the middle 80% of its filled states, over all its element's atoms, and its marks are the means around their 10% and 90% points. Its count includes its share of the bonds, so a formally empty shell has one too.", "In our tests against measurement (in arXiv:1505.05245 and arXiv:2007.11150), r²SCAN put the d states of Zn and Cd 1.6 to 3.2 eV too high.", "Energies are from the Fermi level, and states are counted down to −12 eV, or −17 for Hf 5d and Zn 3d. A shell may have gaps between its marks, so its centre is a mean and needn't be a level. Weight in a distant band can pull a mark far out, and the centre too.", "Densities of states are of both spins, and are converged to about 5%, except beside narrow peaks and in dips. Those at the Fermi level are averaged over about 0.1 eV, so beside a steep edge they take in its tail.", "The rest of the states lies in shells that aren't named, such as most elements' outer s, or in no orbital, as between the atoms. Most metals' empty p shells aren't projected on, so their neighbours' counts and shares take in part of that weight.", "These states are calculated without spin–orbit coupling, which would split Au 5d and Hf 5d."], "values": {"filled_shells": {"Hf 5d": {"electrons_per_atom": 3.6, "centre_eV": -1.89, "lower_mark_eV": -6.4, "upper_mark_eV": -0.2}, "Au 5d": {"electrons_per_atom": 9.6, "centre_eV": -5.46, "lower_mark_eV": -7.5, "upper_mark_eV": -3.9}, "Zn 3d": {"electrons_per_atom": 10.0, "centre_eV": -7.61, "lower_mark_eV": -8.2, "upper_mark_eV": -6.9}}, "states_at_the_fermi_level_per_eV_per_atom": 0.54, "mean_states_per_eV_per_atom_in_ranges_from_the_fermi_level": {"−1.5 to 0 eV": 0.52, "−0.3 to 0 eV": 0.69, "0 to 0.3 eV": 0.48, "0 to 1.5 eV": 0.36}, "shares_at_the_fermi_level_percent": {"Hf 5d": 59, "Au 5d": 4, "Zn 3d": 2, "the rest": 35}, "states_at_the_fermi_level_per_eV_per_atom_of_its_element": {"Hf 5d": 1.45, "Au 5d": 0.18, "Zn 3d": 0.014}}, "structure": {"cell": {"a": 5.39, "c": 5.752}, "sites": [["Hf", "2d", "1/3", "2/3", 0.1187], ["Au", "1a", 0, 0, 0], ["Zn", "6i", 0.1788, 0.8212, 0.6654]], "relaxed_in": "r²SCAN", "starting_structure": "a calculated one from the Alexandria database"}, "ground_state": {"method": "r²SCAN", "program": "our DFT code", "energy_above_hull_meV_per_atom": 84, "magnetic_order": "none"}, "notes_on_the_results": {"notes": ["Within 1.5 eV of the Fermi level the density of states, per eV and atom and averaged over about 0.1 eV, is highest (0.74) at −0.20 eV. It stays above half of that from −1.28 to +0.78 eV. Within 1.5 eV of the Fermi level it is lowest (0.22) at the upper end of that range."]}, "run_times": {"this_property": ["Our DFT code, r²SCAN single point with density of states (9 atoms, 384 k-points, 2,352-point k-mesh for the density of states): 11 s on 16 vCPUs (AMD EPYC)."]}}